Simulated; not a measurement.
{"formula": "VAl3", "space_group": "I4/mmm", "property": "pair of antisites", "of": {"defect": "Al and V on each other's sites", "charge": 0}, "method": {"name": "r²SCAN supercell, relaxed in a fixed cell", "program": "dft", "known_error": "It wasn't checked against measurement; in seven tests a larger cell changed it by up to 0.34 eV, and may change it by more where the two atoms aren't neighbours or leave their sites."}, "notes": ["Two nearby atoms of unlike elements, from among Al and V, were exchanged in a supercell of 64 atoms that repeats every 10.6 Å, and all atoms were relaxed in the fixed cell.", "An element's sites are numbered in the order in which the structure lists them."], "caution": "The crystal's structure or ground state is in some doubt; see the notes after the results.", "values": {"energy_to_exchange_two_nearby_atoms_eV": 3.04}, "structure": {"cell": {"a": 3.744, "c": 8.24}, "sites": [["V", "2a", 0, 0, 0], ["Al", "2b", 0, 0, 0.5], ["Al", "4d", 0, 0.5, 0.25]], "relaxed_in": "r²SCAN", "starting_structure": "a calculated one from the Materials Project"}, "ground_state": {"method": "r²SCAN", "program": "dft", "energy_above_hull_meV_per_atom": 0, "magnetic_order": "none"}, "notes_on_the_results": {"notes": ["The cheapest pair is Al1–V (2.65 Å), whose exchange takes 3.04 eV.", "The mean distance to the atoms that were nearest to each site goes from 2.74 to 2.73 Å with V on Al1's site and from 2.74 to 2.77 Å with Al on V's site.", "The exchanged atoms' moments: V +1.1 μB, against +0.0 on its own site. Each is counted in a sphere whose size follows the atom's shortest bond, so part of a change can come from that. It has a moment of 1.91 μB.", "A learned potential (PET-OMat) gave DFT its first guesses, and found no other low minimum by pushing the atoms around this pair, leaving aside any in which it goes back. Also relaxed: Al2–V (2.78 Å), 0.16 eV higher.", "The remaining notes are on the crystal's structure and ground state.", "The ground state's bands, in r²SCAN, touch or overlap only slightly, and that functional can close a real gap."]}, "run_times": {"this_property": ["The learned potential PET-OMat, relaxations of a supercell with an antisite pair (64 atoms, 2 defect positions): 19 s on 16 vCPUs (AMD EPYC).", "r²SCAN relaxation in a fixed cell, 5 runs (64 atoms, 16 k-points): from 53 s (4 steps) to 3.4 min (spin-polarised, 5 steps) on 16 vCPUs (AMD EPYC), summing to 9.4 min.", "r²SCAN single point, 3 runs (64 atoms, spin-polarised): from 81 s (16 k-points) to 10 min (200 k-points) on 16 vCPUs (AMD EPYC), summing to 13 min.", "r²SCAN single point, 2 runs (4 atoms): 1 s (256 k-points) and 5 s (3,200 k-points) on 4 vCPUs (AMD EPYC).", "Together these used 6.1 vCPU-hours.", "Its runs, timed or not, include those on the perfect crystal."]}}